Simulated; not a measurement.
{"formula": "Zr4ZnInC2", "space_group": "P-6m2", "property": "relaxed structure and formation energy", "method": {"name": "r²SCAN", "program": "dft", "known_error": "On alloys and other crystals with few anions or none in our tests, it missed measured formation enthalpies by 0.05 eV per atom and volumes by 1.5% on average. Its competing phases and elements may have used any of our builds. Put on one zero, their energies agreed within 0.13 meV per atom in nine of ten, but about one magnetic run in fifty ended in another state."}, "notes": ["A learned potential took the relaxation's first steps, and DFT finished it. No distortion of lower symmetry was looked for, except any that an order of spins or orbitals brings, so the crystal may be unstable against one.", "The hull is built from a list of measured and predicted phases of these elements, in the same method. Most of those were relaxed by a learned potential and then loosely by DFT, which in a few left the potential's cell as it was.", "In our tests the cohesive energies of 22 transition metals missed by 0.4 eV per atom on average, and a compound carries its elements' errors in proportion.", "The states at the Fermi level are averaged over about 0.1 eV.", "A label such as Zr1 counts that element's sites, in the structure's order.", "Our list of phases has no other structure of this formula, so none was compared."], "caution": "Some of these results are doubtful; see the notes after them.", "values": {"formation_energy_eV_per_atom": -0.701, "energy_above_hull_meV_per_atom": 67, "cohesive_energy_eV_per_atom": 5.93, "band_gap_eV": 0.0, "states_at_fermi_level_per_eV_per_atom": 0.65, "unenhanced_sommerfeld_coefficient_mJ_per_K2_per_mol_of_atoms": 1.53, "density_g_per_cm3": 6.66, "volume_Å3_per_atom": 17.75, "magnetic_order": "none", "dimensions_of_bonding": 3, "is_polar": false, "nearest_neighbours_Å": {"Zr–C": 2.29, "Zr–Zn": 3.01, "Zr–In": 3.18}, "neighbours": {"Zr1": "3 C at 2.29 Å, 9 Zr (3 at 3.17 and 6 at 3.34 Å) and 3 In at 3.18 Å", "Zr2": "3 C at 2.31 Å, 3 Zn at 3.01 Å and 9 Zr (3 at 3.17 and 6 at 3.34 Å)", "Zn": "6 Zr at 3.01 Å and 6 Zn at 3.34 Å [anticuboctahedron]", "In": "6 Zr at 3.18 Å and 6 In at 3.34 Å [anticuboctahedron]", "C": "6 Zr (3 at 2.29 and 3 at 2.31 Å) [CZr₆ octahedron, angles 87 to 93°]"}, "lowest_mixture_of_other_formulas": [{"formula": "Zr3InC2", "space_group": "P6_3/mmc", "share_of_atoms": 0.375, "formation_energy_eV_per_atom": -0.916, "structure_is_from": "Alexandria"}, {"formula": "Zr2InC", "space_group": "P6_3/mmc", "share_of_atoms": 0.25, "formation_energy_eV_per_atom": -0.832, "structure_is_from": "the Materials Project"}, {"formula": "Zr3Zn3C", "space_group": "Fd-3m", "share_of_atoms": 0.219, "formation_energy_eV_per_atom": -0.565, "structure_is_from": "the Materials Project"}, {"formula": "Zr3ZnC", "space_group": "Cmcm", "share_of_atoms": 0.156, "formation_energy_eV_per_atom": -0.595, "structure_is_from": "Alexandria"}], "energy_above_that_mixture_meV_per_atom": 67}, "structure": {"cell": {"a": 3.339, "c": 14.71}, "sites": [["Zr", "2g", 0, 0, 0.3285], ["Zr", "2h", "1/3", "2/3", 0.1574], ["Zn", "1a", 0, 0, 0], ["In", "1d", "1/3", "2/3", 0.5], ["C", "2i", "2/3", "1/3", 0.244]], "relaxed_in": "r²SCAN", "before_relaxation": {"source": "a calculated one from the Open Quantum Materials Database", "space_group": "P-6m2", "cell": {"a": 3.347, "c": 14.777}, "sites": [["Zr", "2g", 0, 0, 0.3287], ["Zr", "2h", "1/3", "2/3", 0.1582], ["Zn", "1a", 0, 0, 0], ["In", "1d", "1/3", "2/3", 0.5], ["C", "2i", "2/3", "1/3", 0.2444]]}}, "notes_on_the_results": {"notes": ["In a separate calculation of its elastic constants at 0 K, a strain lowered the structure's energy, so it came out mechanically unstable. These values are for it undistorted.", "Through its 3 C, each Zr shares edges with 3 Zr, and corners with 9 Zr (Zr–C–Zr 93 to 179°). That count leaves out Zn and In.", "The formation energy is relative to ω-Zr (lower in r²SCAN than its usual form), hcp Zn, tetragonal In and graphite.", "No lower state came from starting with parallel spins. The first, coarse run had moments, which died in the relaxation."]}, "run_times": {"relaxation_and_ground_state": ["The learned potential PET-MAD, first guess at the structure, which DFT may not use (8 atoms): 14 s on 4 vCPUs (AMD EPYC).", "r²SCAN single point, 5 runs (8 atoms): from 14 s (363 k-points, light settings) to 36 s (900 k-points) on 4 vCPUs (Intel Xeon), summing to 2.0 min.", "r²SCAN relaxation, 2 runs (8 atoms, 363 k-points, spin-polarised, 6 steps): 37 to 39 s each on 16 vCPUs (Intel Xeon).", "r²SCAN single point with band energies (8 atoms, 432 k-points, bands at 150 k-points): 40 s on 4 vCPUs (Intel Xeon).", "Together these used 32 vCPU-minutes."]}}